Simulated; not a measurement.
{"material": "amorphous SiO₂/largely crystalline HfO₂ with an oxide layer of Hg, at 10.9×10¹⁴ cations/cm²", "family": "thinner and thicker dipole layers between amorphous silica and largely crystalline hafnia", "design": {"dopant": "Hg", "codopant": null, "share": 50, "cations": 12}, "added_cations_1e14_per_cm2": {"Hg": 10.88}, "method": "Learned potentials made this structure. NEP89 quenched the two films, and PET-MAD relaxed them, and then, with every mass set to 25 u, melted the middle of the stack at 5000 K, held it at 3200 K for 4.5 ps, cooled it to 1400 K in 9 ps and then to 100 K, and relaxed it. r²SCAN at 500 eV (PAW, Γ point, dipole correction) then relaxed it for up to 12 steps, towards 0.12 eV/Å. Atoms tagged 0 stayed where the potentials put them, and those tagged 2 moved as one body. The undoped stacks' and crystalline oxides' values were calculated beforehand in the DFT code, with the same PAW files. A threshold shift is the vacuum step of a blank, which is the same stack with a layer of HfO₂, less this stack's. The blank's layer has as many cations as this one. What HSE06 adds to the blank is taken from a blank with eight. No cell was tested for whether bonds still join the silica to the hafnia.", "check_against_measurements": "At this dose the method failed its check. With La, Al and Y, mean shifts from the blank were 0.37 V off, where predicting no shift gives 0.29, though the three came out in the measured order. From the stack with no layer, which wasn't the check's zero, they were 0.20 V off. The measured values were interpolated or scaled from other doses, and the other elements and quantities are unchecked at this one. No measured shift was compared for Hg.", "limits": "There is no silicon channel, gate metal or fixed charge, and the layer was put at the interface by hand. The potentials have no explicit long-range electrostatics. PET-MAD's energies favour large dipoles more than r²SCAN's do, so it probably exaggerates differences between layers. The slab's free faces can set its gap. The melt's height is fixed by an assumed volume for each oxide, which the added thickness mostly repeats.", "note": "This is one small glass. Its step scatters from glass to glass by 0.6 to 1.2 V, depending on the layer, so only the mean of many is a prediction. A state's shares are as the DFT code divides it among the atoms, and another division would give other shares.", "zero_of_the_shifts": "The blank only adds HfO₂ to HfO₂, which should shift nothing, yet its vacuum step lies 0.41 ± 0.05 V from that of the stack with no layer, for an unknown cause. So the zero of these shifts is unsure by about that much, and those from the blank were mostly more negative than the measured ones.", "r2SCAN": {"vacuum_step_hafnia_less_silica_eV": -1.363, "slab_gap_eV": 0.986, "highest_filled_state_shares": {"O": 0.88, "Si": 0.0, "Hf": 0.0, "Hg": 0.11}, "lowest_empty_state_shares": {"O": 0.47, "Si": 0.01, "Hf": 0.02, "Hg": 0.5}, "threshold_shift_V": -0.511, "largest_force_left_eV_per_angstrom": 0.235, "dopants": {"Hg": {"effective_coordination_number": 2.56, "oxygen_bond_angstrom": 2.15, "share_of_its_oxygens_on_Si": 0.35, "share_of_its_oxygens_on_Hf": 0.4}}, "Si_O_Si_bridges": 47, "oxygens_on_one_Si": 3, "O_O_bonds": 1}, "structure_from_the_learned_potentials": {"cell_angstrom": [10.5, 10.5, 30.0], "elements": "O O O O Si O O Si O Si O Si O O O O O Si Si O O Si Si Si O Si O O O Si O O O Si Si O O O Si O Si O O Si O Si O O Si O O O O O Si O O O O O O Si O Si Si O O O Si O O Si O O Hf O O O O O Hf O Hf Hf O O O Hf Hf O Hf Hf O O Hf Hf O O O O O O O O O Hf O O Hf Hf O O O O O O O Hf O O O Hf Hf Hf O Hf Hf O O O Hf O O O Hf O O O Hf O Hf O Hf O Hg O O Hg O O O O Hg O O O Hg Hg O Hg O Hg Hg Hg O Hg Hg Hg", "tags": "111010101100111010101010011111110101000001110000000000011001110011110001112212122212112122222111111122121221212212112121112111222212211221112122111111111111111111111111", "positions_angstrom": [[2.983, 8.895, 9.299], [7.614, 8.199, 9.641], [9.835, 2.311, 12.027], [5.884, 2.443, 5.481], [0.692, 1.619, 11.465], [0.564, 1.267, 5.396], [7.178, 1.933, 11.946], [8.22, 1.629, 8.281], [8.972, 6.073, 9.357], [2.978, 5.879, 10.296], [4.979, 0.571, 7.246], [3.121, 4.092, 7.664], [6.29, 8.551, 11.922], [0.362, 8.924, 9.819], [7.237, 7.816, 17.212], [8.508, 2.124, 5.241], [0.43, 8.081, 12.377], [9.2, 8.319, 5.858], [1.553, 8.177, 8.998], [8.0, 7.351, 5.252], [5.702, 0.772, 9.972], [5.835, 0.018, 8.499], [7.691, 8.288, 11.262], [1.862, 1.843, 8.758], [3.276, 1.653, 5.612], [4.286, 7.964, 8.983], [8.503, 2.072, 9.767], [3.352, 4.953, 8.958], [0.06, 5.604, 11.627], [1.03, 6.587, 12.551], [8.318, 4.266, 11.215], [1.682, 6.664, 9.568], [7.012, 6.582, 7.529], [9.083, 5.668, 10.94], [3.934, 6.487, 6.151], [5.484, 8.984, 8.717], [9.583, 1.3, 7.478], [5.411, 6.386, 5.456], [4.66, 1.943, 6.431], [0.157, 7.94, 5.209], [6.974, 6.236, 5.928], [0.678, 0.074, 11.896], [3.146, 2.085, 9.714], [8.438, 2.648, 11.263], [1.915, 0.639, 7.667], [9.534, 1.0, 5.874], [1.792, 3.168, 7.796], [2.84, 7.321, 5.292], [8.152, 7.243, 8.489], [7.395, 0.229, 8.093], [2.162, 9.77, 5.406], [4.149, 7.168, 7.592], [7.429, 4.682, 5.61], [3.195, 5.057, 6.376], [1.643, 8.293, 5.789], [4.782, 2.736, 11.554], [4.354, 6.864, 10.183], [9.048, 9.944, 5.607], [7.467, 2.858, 7.523], [8.248, 6.812, 11.765], [2.974, 4.491, 11.233], [5.686, 1.365, 11.525], [4.41, 3.12, 7.52], [1.981, 0.748, 6.021], [3.25, 2.908, 11.127], [0.662, 1.699, 9.831], [1.001, 6.224, 14.122], [2.051, 2.269, 12.056], [7.337, 3.072, 5.915], [9.196, 7.953, 7.461], [1.437, 8.235, 7.386], [10.464, 9.235, 11.377], [3.884, 0.56, 20.895], [0.464, 7.08, 17.155], [2.167, 0.449, 24.363], [0.415, 6.847, 24.787], [0.145, 9.602, 15.182], [2.171, 9.695, 22.779], [7.383, 3.296, 21.1], [5.668, 9.703, 22.775], [9.166, 0.45, 24.361], [5.668, 7.176, 22.976], [9.232, 9.936, 20.648], [5.667, 0.452, 24.36], [7.481, 1.463, 17.266], [2.137, 0.957, 19.085], [5.667, 1.926, 22.97], [3.946, 1.995, 19.42], [7.418, 8.289, 23.259], [7.418, 4.407, 24.732], [5.667, 5.702, 24.364], [0.419, 3.035, 23.261], [3.919, 4.406, 24.736], [7.376, 5.836, 20.848], [5.663, 9.97, 20.675], [0.392, 2.068, 19.401], [0.496, 3.307, 21.043], [0.426, 8.554, 21.055], [9.104, 3.361, 19.167], [3.932, 5.836, 21.0], [0.417, 4.405, 24.732], [9.168, 7.171, 22.966], [4.023, 2.002, 17.141], [7.42, 6.849, 24.786], [7.414, 8.534, 21.084], [7.418, 3.039, 23.258], [2.167, 7.168, 22.973], [7.452, 0.551, 20.857], [3.916, 8.287, 23.263], [7.434, 1.964, 19.386], [7.418, 9.657, 24.734], [0.416, 9.654, 24.73], [2.244, 8.631, 19.124], [2.168, 1.918, 22.972], [9.161, 8.625, 19.117], [3.894, 8.562, 21.187], [3.915, 6.848, 24.791], [0.393, 7.292, 19.192], [9.169, 1.921, 22.972], [3.812, 5.828, 15.94], [5.679, 3.337, 19.109], [7.418, 7.337, 19.388], [3.917, 3.038, 23.261], [2.126, 9.973, 20.63], [2.279, 6.156, 19.104], [9.123, 4.755, 20.608], [2.167, 5.698, 24.365], [5.667, 4.454, 22.777], [3.917, 1.598, 24.787], [3.919, 9.656, 24.736], [2.17, 4.757, 20.664], [7.416, 1.6, 24.785], [9.165, 9.698, 22.776], [3.965, 8.868, 15.404], [5.677, 4.681, 20.624], [9.168, 4.448, 22.775], [0.417, 1.596, 24.79], [9.357, 9.131, 15.395], [3.911, 7.34, 19.612], [0.438, 0.609, 20.92], [9.167, 5.701, 24.358], [2.272, 3.503, 18.989], [0.418, 8.284, 23.258], [2.17, 4.447, 22.78], [5.089, 9.05, 13.551], [2.563, 6.662, 11.941], [7.245, 4.322, 15.958], [9.306, 6.75, 15.697], [0.297, 2.574, 17.179], [3.89, 3.284, 21.066], [9.084, 6.13, 19.04], [5.584, 6.13, 19.069], [5.516, 6.831, 16.567], [8.854, 9.4, 11.526], [0.409, 5.829, 20.735], [5.637, 0.847, 19.16], [5.739, 3.045, 16.49], [4.597, 6.118, 13.032], [9.264, 0.859, 19.129], [2.023, 7.536, 15.631], [5.558, 8.62, 19.197], [2.918, 4.585, 17.302], [0.279, 0.845, 16.17], [7.161, 6.113, 14.1], [5.047, 0.511, 12.697], [3.966, 0.171, 16.299], [7.455, 9.918, 17.115], [9.012, 3.524, 16.593]]}, "structure_after_r2SCAN": {"cell_angstrom": [10.5, 10.5, 30.0], "elements": "O O O O Si O O Si O Si O Si O O O O O Si Si O O Si Si Si O Si O O O Si O O O Si Si O O O Si O Si O O Si O Si O O Si O O O O O Si O O O O O O Si O Si Si O O O Si O O Si O O Hf O O O O O Hf O Hf Hf O O O Hf Hf O Hf Hf O O Hf Hf O O O O O O O O O Hf O O Hf Hf O O O O O O O Hf O O O Hf Hf Hf O Hf Hf O O O Hf O O O Hf O O O Hf O Hf O Hf O Hg O O Hg O O O O Hg O O O Hg Hg O Hg O Hg Hg Hg O Hg Hg Hg", "tags": "111010101100111010101010011111110101000001110000000000011001110011110001112212122212112122222111111122121221212212112121112111222212211221112122111111111111111111111111", "positions_angstrom": [[2.983, 8.914, 9.309], [7.662, 8.2, 9.641], [9.834, 2.261, 12.032], [5.884, 2.443, 5.481], [0.7, 1.586, 11.454], [0.564, 1.267, 5.396], [7.165, 1.94, 11.981], [8.22, 1.629, 8.281], [8.922, 6.006, 9.299], [2.935, 5.884, 10.251], [4.979, 0.571, 7.246], [3.121, 4.092, 7.664], [6.306, 8.439, 11.805], [0.347, 8.981, 9.762], [7.391, 7.628, 16.381], [8.508, 2.124, 5.241], [0.394, 7.973, 12.205], [9.2, 8.319, 5.858], [1.548, 8.212, 8.983], [8.0, 7.351, 5.252], [5.703, 0.769, 9.991], [5.835, 0.018, 8.499], [7.75, 8.251, 11.252], [1.862, 1.843, 8.758], [3.276, 1.653, 5.612], [4.278, 7.972, 8.974], [8.503, 2.066, 9.773], [3.331, 4.96, 8.95], [0.071, 5.468, 11.428], [0.912, 6.467, 12.437], [8.275, 4.234, 11.26], [1.654, 6.696, 9.56], [7.012, 6.582, 7.529], [9.073, 5.615, 10.856], [3.934, 6.487, 6.151], [5.49, 8.982, 8.74], [9.583, 1.3, 7.478], [5.411, 6.386, 5.456], [4.66, 1.943, 6.431], [0.157, 7.94, 5.209], [6.974, 6.236, 5.928], [0.733, 0.035, 11.867], [3.153, 2.052, 9.715], [8.438, 2.597, 11.269], [1.915, 0.639, 7.667], [9.534, 1.0, 5.874], [1.792, 3.168, 7.796], [2.84, 7.321, 5.292], [8.152, 7.243, 8.489], [7.395, 0.229, 8.093], [2.162, 9.77, 5.406], [4.149, 7.168, 7.592], [7.429, 4.682, 5.61], [3.195, 5.057, 6.376], [1.643, 8.293, 5.789], [4.758, 2.698, 11.604], [4.299, 6.879, 10.193], [9.048, 9.944, 5.607], [7.467, 2.858, 7.523], [8.311, 6.765, 11.748], [2.966, 4.457, 11.195], [5.682, 1.328, 11.549], [4.41, 3.12, 7.52], [1.981, 0.748, 6.021], [3.245, 2.868, 11.117], [0.661, 1.721, 9.834], [0.709, 6.06, 13.974], [2.048, 2.251, 12.063], [7.337, 3.072, 5.915], [9.196, 7.953, 7.461], [1.437, 8.235, 7.386], [10.46, 9.227, 11.328], [4.037, 0.482, 20.059], [0.541, 7.144, 16.516], [2.301, 0.339, 23.532], [0.548, 6.738, 23.956], [-0.36, 9.526, 14.253], [2.304, 9.586, 21.948], [7.533, 3.189, 20.252], [5.802, 9.593, 21.944], [9.3, 0.34, 23.53], [5.801, 7.066, 22.145], [9.346, 9.853, 19.827], [5.801, 0.343, 23.528], [7.627, 1.387, 16.418], [2.314, 0.852, 18.229], [5.801, 1.816, 22.138], [4.096, 1.909, 18.575], [7.552, 8.18, 22.428], [7.552, 4.297, 23.901], [5.801, 5.592, 23.533], [0.553, 2.925, 22.43], [4.052, 4.297, 23.904], [7.506, 5.727, 20.029], [5.797, 9.865, 19.837], [0.55, 1.942, 18.568], [0.628, 3.188, 20.205], [0.562, 8.46, 20.236], [9.258, 3.251, 18.305], [4.067, 5.73, 20.183], [0.551, 4.295, 23.901], [9.302, 7.061, 22.135], [4.221, 2.186, 16.279], [7.554, 6.74, 23.955], [7.525, 8.436, 20.263], [7.552, 2.93, 22.427], [2.301, 7.058, 22.142], [7.578, 0.455, 20.019], [4.05, 8.178, 22.432], [7.58, 1.857, 18.552], [7.552, 9.548, 23.903], [0.55, 9.545, 23.898], [2.404, 8.536, 18.313], [2.301, 1.808, 22.14], [9.248, 8.518, 18.326], [4.046, 8.477, 20.35], [4.049, 6.738, 23.96], [0.503, 7.19, 18.555], [9.302, 1.811, 22.14], [3.807, 5.951, 15.247], [5.85, 3.248, 18.257], [7.554, 7.219, 18.605], [4.051, 2.929, 22.43], [2.297, 9.892, 19.802], [2.366, 6.062, 18.345], [9.256, 4.613, 19.793], [2.301, 5.589, 23.533], [5.801, 4.344, 21.946], [4.051, 1.488, 23.956], [4.052, 9.547, 23.905], [2.293, 4.638, 19.861], [7.55, 1.49, 23.953], [9.299, 9.589, 21.945], [3.441, 9.146, 14.546], [5.81, 4.574, 19.799], [9.302, 4.338, 21.944], [0.551, 1.487, 23.959], [8.836, 8.965, 14.459], [4.04, 7.224, 18.814], [0.587, 0.497, 20.063], [9.301, 5.591, 23.527], [2.354, 3.404, 18.149], [0.552, 8.175, 22.427], [2.303, 4.337, 21.948], [4.84, 8.758, 13.089], [2.482, 6.578, 11.939], [7.668, 4.337, 15.13], [9.372, 6.882, 14.998], [0.517, 2.316, 16.347], [4.027, 3.185, 20.204], [9.245, 6.016, 18.257], [5.709, 6.007, 18.239], [5.606, 6.766, 15.851], [8.859, 9.41, 11.506], [0.528, 5.708, 20.018], [5.769, 0.742, 18.298], [6.061, 3.081, 15.731], [4.259, 5.715, 12.922], [9.397, 0.743, 18.282], [1.984, 7.984, 15.426], [5.706, 8.501, 18.351], [2.916, 4.556, 16.485], [0.029, 0.618, 15.366], [6.754, 5.086, 13.201], [5.121, 0.436, 12.732], [3.822, 0.495, 15.295], [7.534, 9.817, 16.306], [9.362, 3.415, 15.775]]}, "run_times": ["melt and quench of 2 cells with the learned potential PET-MAD, 64 runs (168 atoms): 2,185 to 7,542 s each on 4 vCPUs (AMD EPYC, Intel Xeon).", "r²SCAN relaxation, 117 runs (168 atoms): 182 to 1,627 s each on 16 vCPUs (AMD EPYC, Intel Xeon).", "HSE06 single point, 3 runs (168 atoms): 560 to 1,955 s each on 16 vCPUs (AMD EPYC, Intel Xeon)."]}